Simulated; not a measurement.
{"formula": "Hg2CdMnO6", "space_group": "P-1", "property": "electric field gradients and quadrupole couplings", "method": {"name": "r²SCAN+U (U = 1.7 eV on Mn)", "program": "dft", "known_error": "These runs use the DFT code's usual PAW data, as the ground state did."}, "notes": ["The gradients are for atoms at rest. Vzz is the tensor's principal value of largest size. A coupling is the size of eQVzz/h, for the isotope's tabulated quadrupole moment Q (Stone, IAEA, INDC(NDS)-0833, 2021). A site's number counts its element's sites in the structure's order.", "Spin–orbit coupling is left out, which can move the gradients at and beside Hg. In our tests it moved some heavy elements' by next to nothing, and Bi's in Bi₂Se₃ by over half.", "The gradients are those of the magnetic state, whose order, uneven filling of the orbitals or slight distortion can give a site a gradient or an asymmetry that the structure's symmetry forbids. Where it makes a site's atoms differ, the largest is given. An NQR line leaves out the hyperfine field of that order, which would split it.", "The remaining notes are on the crystal's structure and ground state.", "In our tests on oxides, the gap in r²SCAN with a U missed measured ones by 0.5 eV on average, and was about as often too wide as too narrow.", "r²SCAN+U can choose the wrong magnetic order, or give one to a crystal that really has none."], "caution": "Some of these results are doubtful; see the notes after them.", "structure": {"cell": {"a": 6.904, "b": 7.137, "c": 7.436, "alpha": 75.27, "beta": 67.86, "gamma": 64.21}, "sites": [["Hg", "2i", 0.158, 0.3512, 0.2905], ["Hg", "2i", 0.3394, 0.646, 0.707], ["Cd", "2i", 0.3323, 0.1406, 0.716], ["Mn", "2i", 0.2031, 0.8622, 0.1904], ["O", "2i", 0.0621, 0.0761, 0.669], ["O", "2i", 0.1444, 0.4837, 0.7525], ["O", "2i", 0.2314, 0.0728, 0.0477], ["O", "2i", 0.2764, 0.6737, 0.0656], ["O", "2i", 0.3696, 0.7768, 0.3302], ["O", "2i", 0.4486, 0.1964, 0.3633]], "relaxed_in": "r²SCAN+U (U = 1.7 eV on Mn)", "starting_structure": "a calculated one from the Open Quantum Materials Database"}, "values": {"sites": {"Hg1": {"Vzz_1e21_V_per_m2": -59.4, "asymmetry": 0.05, "Vzz_axis": "towards a neighbouring O", "isotope": "201Hg", "quadrupole_coupling_size_MHz": 556, "highest_NQR_line_MHz": 278}, "Hg2": {"Vzz_1e21_V_per_m2": -54.0, "asymmetry": 0.38, "Vzz_axis": "towards a neighbouring O", "isotope": "201Hg", "quadrupole_coupling_size_MHz": 505, "highest_NQR_line_MHz": 258}, "Cd": {"Vzz_1e21_V_per_m2": -4.35, "asymmetry": 0.77}, "Mn": {"Vzz_1e21_V_per_m2": 8.69, "asymmetry": 0.22, "isotope": "55Mn", "quadrupole_coupling_size_MHz": 69.3, "highest_NQR_line_MHz": 20.6}, "O1": {"Vzz_1e21_V_per_m2": 6.03, "asymmetry": 0.91, "isotope": "17O", "quadrupole_coupling_size_MHz": 3.73, "highest_NQR_line_MHz": 1.0}, "O2": {"Vzz_1e21_V_per_m2": -14.4, "asymmetry": 0.47, "isotope": "17O", "quadrupole_coupling_size_MHz": 8.91, "highest_NQR_line_MHz": 2.57}, "O3": {"Vzz_1e21_V_per_m2": 5.92, "asymmetry": 0.82, "isotope": "17O", "quadrupole_coupling_size_MHz": 3.67, "highest_NQR_line_MHz": 0.999}, "O4": {"Vzz_1e21_V_per_m2": -6.42, "asymmetry": 0.7, "isotope": "17O", "quadrupole_coupling_size_MHz": 3.98, "highest_NQR_line_MHz": 1.1}, "O5": {"Vzz_1e21_V_per_m2": 6.73, "asymmetry": 0.46, "isotope": "17O", "quadrupole_coupling_size_MHz": 4.17, "highest_NQR_line_MHz": 1.2}, "O6": {"Vzz_1e21_V_per_m2": -9.15, "asymmetry": 0.89, "isotope": "17O", "quadrupole_coupling_size_MHz": 5.66, "highest_NQR_line_MHz": 1.52}}}, "ground_state": {"method": "r²SCAN+U", "program": "dft", "energy_above_hull_meV_per_atom": 120, "magnetic_order": "antiferromagnetic"}, "notes_on_the_results": {"notes": ["We haven't compared a gradient at Hg1 and Hg2 with measurement, so the known error doesn't cover it.", "Where the asymmetry is near 1, Vzz's sign and axis say little.", "The remaining notes are on the crystal's structure and ground state.", "The electrons with a U may settle in several states, and this is the lowest that a search found in this cell.", "The ground state's band edges weren't searched for again with spin–orbit coupling, so its gap with that may be too wide."]}, "run_times": {"this_property": ["r²SCAN+U single point with electric field gradients (40 atoms, 72 k-points, spin-polarised): 81 s on 16 vCPUs (Intel Xeon)."]}}